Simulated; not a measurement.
{"formula": "YCu7O12", "space_group": "Im-3", "property": "band gap", "method": {"name": "HSE06, without phonons or spin–orbit coupling", "program": "dft", "known_error": "In our tests on nine magnetic oxides of copper, HSE06's gap was always wider than the measured one, by 1.4 eV on average."}, "notes": ["Whether the gap is direct is judged in the zone of the magnetic cell, which is twice as large as the crystal's primitive cell and folds its bands.", "HSE06 can hold up moments and open a false gap in a compound of more than divalent copper that is really a metal.", "The remaining notes are on the crystal's structure and ground state.", "r²SCAN can choose the wrong magnetic order, or give one to a crystal that really has none."], "values": {"band_gap_eV": 1.88, "gap_type": "indirect", "least_direct_gap_eV": 2.06, "sizes_of_the_largest_moments_within_atomic_spheres_μB": {"Cu": 1.05}}, "structure": {"cell": {"a": 7.227}, "sites": [["Y", "2a", 0, 0, 0], ["Cu", "6b", 0, 0.5, 0.5], ["Cu", "8c", 0.25, 0.25, 0.25], ["O", "24g", 0, 0.1691, 0.3075]], "relaxed_in": "r²SCAN", "starting_structure": "a calculated one from the Materials Project"}, "ground_state": {"method": "r²SCAN", "program": "dft", "energy_above_hull_meV_per_atom": 24, "band_gap_eV": 0.45, "magnetic_order": "antiferromagnetic"}, "run_times": {"this_property": ["HSE06 single point with band energies (40 atoms, 3×3×3 k-mesh, bands at 3 k-points, spin-polarised): 82 s on 32 vCPUs (AMD EPYC)."]}}